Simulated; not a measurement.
{"series": "Core levels after a step on bare Ru(0001): WCl₅ loses one Cl after another, the first as it arrives from the gas", "what_changes": "the number of ligands already lost", "about": "These values are gathered from the members' own records, and the series may have further members that aren't given here. A pair of members is compared in the methods that have both. The methods disagree on it if two put it in opposite orders, each by more than any stated margin, and it's otherwise too close to tell if one is within that margin. Signs are counted likewise. A percentage is null where the mean size is within the margin. Agreement between methods doesn't show that they're right.", "quantities": [{"quantity": "W 4f7/2 binding energy from the Fermi level, in eV", "methods_and_checks": ["Plane-wave PAW DFT in VASP 6.6.1, as the difference of total energies with and without a core hole, corrected on a surface for the hole's periodic images. Each functional takes the same structure, which r²SCAN+rVV10 in our DFT code relaxed, mostly from a learned potential's proposal. Each element's binding energies are tied to one measured line, so the functionals' agreement on their size shows little, and it's their changes between members that test them. The runs have a frozen core, and on our test molecules r²SCAN's 2p shifts of Al, Si, P and S were on average 6 to 7% larger than all-electron PySCF's, by up to 0.6 eV, and some metals' were off by as large a share or more. A small shift whose initial- and final-state parts nearly cancel can be off by a larger one. A member with unlike atoms of an element gives the sort that its note names. Unless the quantity names an element, that atom can be of another element from one member to the next, as the one that binds comes first. Outside metals each face has its own zero, its vacuum level, so a change of binding energy between faces includes that of their potentials, and spectra wouldn't show it as it stands. Members can differ in their site and coverage, and their own records have the known errors."], "members": [{"member": "0", "note": "4f7/2 of W in Cl4W, bonded to 4 Cl, and to 3 Ru of the surface; its own record has a doubt; its sort is unchecked against measurements", "r²SCAN": 32.15, "RPBE": 32.15, "PBEsol": 32.15}, {"member": "1", "note": "4f7/2 of W in Cl3W, bonded to 3 Cl, and to 4 Ru of the surface; its sort is unchecked against measurements", "r²SCAN": 32.02, "RPBE": 31.95, "PBEsol": 31.94}], "agreement": {"margin": 0.1, "all methods": {"on_each_member's_sign": {"agree": 2, "disagree": 0}, "on_each_pair's_order": {"agree": 1, "disagree": 0}}, "RPBE against r²SCAN": {"on_each_member's_sign": {"agree": 2, "disagree": 0}, "on_each_pair's_order": {"agree": 1, "disagree": 0}, "mean_difference": -0.035, "mean_absolute_difference_as_percent_of_the_mean_size": 0.1, "mean_absolute_difference_in_changes_between_members_as_percent_of_their_mean_size": 53.8}, "PBEsol against r²SCAN": {"on_each_member's_sign": {"agree": 2, "disagree": 0}, "on_each_pair's_order": {"agree": 1, "disagree": 0}, "mean_difference": -0.04, "mean_absolute_difference_as_percent_of_the_mean_size": 0.1, "mean_absolute_difference_in_changes_between_members_as_percent_of_their_mean_size": 61.5}}}, {"quantity": "Cl 2p3/2 binding energy from the Fermi level, in eV", "methods_and_checks": ["Plane-wave PAW DFT in VASP 6.6.1, as the difference of total energies with and without a core hole, corrected on a surface for the hole's periodic images. Each functional takes the same structure, which r²SCAN+rVV10 in our DFT code relaxed, mostly from a learned potential's proposal. Each element's binding energies are tied to one measured line, so the functionals' agreement on their size shows little, and it's their changes between members that test them. The runs have a frozen core, and on our test molecules r²SCAN's 2p shifts of Al, Si, P and S were on average 6 to 7% larger than all-electron PySCF's, by up to 0.6 eV, and some metals' were off by as large a share or more. A small shift whose initial- and final-state parts nearly cancel can be off by a larger one. A member with unlike atoms of an element gives the sort that its note names. Unless the quantity names an element, that atom can be of another element from one member to the next, as the one that binds comes first. Outside metals each face has its own zero, its vacuum level, so a change of binding energy between faces includes that of their potentials, and spectra wouldn't show it as it stands. Members can differ in their site and coverage, and their own records have the known errors."], "members": [{"member": "0", "note": "2p3/2 of Cl, bonded to 3 Ru of the surface; its own record has a doubt; its sort is unchecked against measurements", "r²SCAN": 198.84, "RPBE": 198.91, "PBEsol": 198.98}, {"member": "1", "note": "2p3/2 of Cl, bonded to 3 Ru of the surface; its sort is unchecked against measurements", "r²SCAN": 198.84, "RPBE": 198.92, "PBEsol": 198.98}], "agreement": {"margin": 0.1, "all methods": {"on_each_member's_sign": {"agree": 2, "disagree": 0}, "on_each_pair's_order": {"agree": 0, "disagree": 0, "too_close_to_tell": 1}}, "RPBE against r²SCAN": {"on_each_member's_sign": {"agree": 2, "disagree": 0}, "on_each_pair's_order": {"agree": 0, "disagree": 0, "too_close_to_tell": 1}, "mean_difference": 0.075, "mean_absolute_difference_as_percent_of_the_mean_size": 0.0, "mean_absolute_difference_in_changes_between_members_as_percent_of_their_mean_size": null}, "PBEsol against r²SCAN": {"on_each_member's_sign": {"agree": 2, "disagree": 0}, "on_each_pair's_order": {"agree": 0, "disagree": 0, "too_close_to_tell": 1}, "mean_difference": 0.14, "mean_absolute_difference_as_percent_of_the_mean_size": 0.1, "mean_absolute_difference_in_changes_between_members_as_percent_of_their_mean_size": null}}}, {"quantity": "shift from the substrate's own line, of a surface atom that the species has changed, in eV", "methods_and_checks": ["Plane-wave PAW DFT in VASP 6.6.1, as the difference of total energies with and without a core hole, corrected on a surface for the hole's periodic images. Each functional takes the same structure, which r²SCAN+rVV10 in our DFT code relaxed, mostly from a learned potential's proposal. Each element's binding energies are tied to one measured line, so the functionals' agreement on their size shows little, and it's their changes between members that test them. The runs have a frozen core, and on our test molecules r²SCAN's 2p shifts of Al, Si, P and S were on average 6 to 7% larger than all-electron PySCF's, by up to 0.6 eV, and some metals' were off by as large a share or more. A small shift whose initial- and final-state parts nearly cancel can be off by a larger one. A member with unlike atoms of an element gives the sort that its note names. Unless the quantity names an element, that atom can be of another element from one member to the next, as the one that binds comes first. Outside metals each face has its own zero, its vacuum level, so a change of binding energy between faces includes that of their potentials, and spectra wouldn't show it as it stands. Members can differ in their site and coverage, and their own records have the known errors."], "members": [{"member": "0", "note": "3d5/2 of surface Ru bonded to 9 Ru, and to W of the species; its own record has a doubt; its sort is unchecked against measurements", "r²SCAN": -0.16, "RPBE": -0.1, "PBEsol": -0.11}, {"member": "1", "note": "3d5/2 of surface Ru bonded to 9 Ru, and to W of the species; its sort is unchecked against measurements", "r²SCAN": -0.26, "RPBE": -0.26, "PBEsol": -0.26}], "agreement": {"margin": 0.1, "all methods": {"on_each_member's_sign": {"agree": 1, "disagree": 0, "too_close_to_tell": 1}, "on_each_pair's_order": {"agree": 0, "disagree": 0, "too_close_to_tell": 1}}, "RPBE against r²SCAN": {"on_each_member's_sign": {"agree": 1, "disagree": 0, "too_close_to_tell": 1}, "on_each_pair's_order": {"agree": 0, "disagree": 0, "too_close_to_tell": 1}, "mean_difference": 0.03, "mean_absolute_difference_as_percent_of_the_mean_size": 14.3, "mean_absolute_difference_in_changes_between_members_as_percent_of_their_mean_size": null}, "PBEsol against r²SCAN": {"on_each_member's_sign": {"agree": 2, "disagree": 0}, "on_each_pair's_order": {"agree": 0, "disagree": 0, "too_close_to_tell": 1}, "mean_difference": 0.025, "mean_absolute_difference_as_percent_of_the_mean_size": 11.9, "mean_absolute_difference_in_changes_between_members_as_percent_of_their_mean_size": null}}}]}